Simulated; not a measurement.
{"property": "capture of carriers at a defect's level", "host": "zinc-blende GaAs", "formula": "GaAs", "space_group": "F-43m", "defect": "B on a site of Ga next to a vacancy of Ga", "symbol": "B_Ga–v_Ga", "level": "(-1/-2)", "series": ["Capture at the levels of B_Ga–v_Ga in zinc-blende GaAs", "Capture at the (-1/-2) level of B_Ga in zinc-blende GaAs, alone and with a neighbouring defect", "Capture at the (-1/-2) level of v_Ga in zinc-blende GaAs, alone and with a neighbouring defect"], "method": "Every value is calculated by DFT, and not measured, in our plane-wave PAW DFT code. Each is under its method's name: the screened hybrid HSE06; DD-r²SCAN, which is r²SCAN with a share of 1/ε∞ = 0.086 of unscreened exact exchange; the middle-range hybrid HISS; or plain r²SCAN, whose gap is too narrow. The cell has 216 sites, on r²SCAN's lattice, with one mean-value k-point and smooth cutoffs centred on 300 eV (HSE06 and HISS) and 360 eV (DD-r²SCAN and r²SCAN). The defect's runs and the band edges take large frozen cores for As. Each charge's start came from a search of many sites, shapes and spins in r²SCAN and HSE06, on an earlier build. HSE06 relaxed those starts. To find two states that a downhill path joins, one charge's structure is then given the other charge and relaxed. Each method relaxed both states at those spins, and followed each along the line through the minima, with closed shells kept unpolarised. Lower electronic states were searched for at both minima's structures, and not at the other points. The points take a looser SCF tolerance than the default, which moved a test's energy by under 0.2 meV. Where the carrier leaves its orbital on the defect, the difference of the two curves is extended as a straight line. Levels have Kumagai and Oba's correction (Phys. Rev. B 89, 195205), and count from that method's own band edges. The ions beyond the cell are added, as a second vibration that a point charge displaces, to the relaxation energies, Huang–Rhys factors, light, barriers and cross-sections. Cross-sections follow Alkauskas, Yan and Van de Walle (Phys. Rev. B 90, 075202), on each method's anharmonic curves. All take HSE06's electron–phonon coupling with the bands within 26 meV of the edge, uncorrected for the cell's charge, and a point charge's Sommerfeld factor at HSE06's harmonic mean mass. That analysis is by our own code. There is no spin–orbit coupling, dispersion term, vibrational entropy or narrowing of the gap by vibrations.", "lab_check": {"result": "This kind missed most of the marks that were set before it was compared with measurements. Only its levels passed. The figures are HSE06's, mostly for Si, Ge and GaN, and no gate oxide or silicon nitride was checked.", "levels": "Passed in HSE06 and DD-r²SCAN, and missed in the other two. 55 of 57 were found, and missed by 0.13 eV on average (10% of the gap), and by up to 0.67. DD-r²SCAN's missed by 0.13, HISS's by 0.18 and r²SCAN's by 0.28. Differences within a host missed by 0.14 eV, which is 90% of their mean size, though those over 0.2 eV had the right sign in 93% of pairs. The only three in oxides (Ga₂O₃ and ZnO) were all about 0.4 eV too shallow (34 to 71% of their depth). HSE06's gaps of GaN and AlN are 8% too narrow, and the other hybrids' 5 to 16% too wide. Oxides' gaps may be further off.", "relaxation_energies": "Missed. 20 were too large by 0.17 eV on average (53% of the measured mean), as an offset and not a factor, and the other hybrids' were larger still. In GaN about 0.07 eV of that comes from how the measured ones are defined. Changes within a host were good to 28%, and those over 0.1 eV had the right sign in 96% of pairs. Ten phonon energies were 37% too low, largely as they leave out the ions beyond the cell.", "light": "Missed. All 16 energies were too low, by 0.45 eV on average (17%; DD-r²SCAN's missed by 12% and HISS's by 11%) and by up to 1.3 in ZnO, though changes over 0.2 eV within a host all had the right sign. Ten widths in GaN were within 11% on average, but their order was unreliable.", "cross_sections": "Missed badly. 30 of 44 got a value. The 16 that release under three times their relaxation energy were off by a median factor of 10, and by up to 10⁵. The other 14 were off by a median factor of about 6,000, and by up to 10¹⁰ or more, nearly all too low, as were all 7 at attractive centres.", "barriers": "Missed. The cross-sections' own had a value for only 11, which missed by 0.02 eV on average, or as much as their size. Of the 16 classical barriers on the curves, 8 were under 0.1 eV, and the rest were 0.12 to 2.3 eV. So a high barrier or a small cross-section here doesn't show that the real capture is slow."}, "known_error": "A random sample, of 69 levels of 25 defects, was repeated in HSE06 in a cell about twice as large, at one k-point. In gaps over 2 eV the levels moved by 0.3% of the gap on average, the relaxation energies by 1.5% of their mean and the barriers by 5% of theirs. In narrower gaps those were 1.3%, 7% and 27%, the last mostly in a few cases. Cross-sections typically moved under twofold, but at worst by over 10⁵ (in Ge). By the later, fuller set of those repeats, about one in nine distances between the minima, and one in seven Huang–Rhys factors, moved by 10% or more. Searching 26 crossings in all coordinates changed their barriers by about 20% of their mean, and lowered 5 by over 0.1 eV. In a small cell, VASP's HSE06 repeated 172 sums of the two relaxation energies to 0.3% of their mean in the wider gaps, and to 0.5% in the narrower. In one more it ended in another electronic state, and was 55% higher. A barrier that rests on an extended curve is rough. Searching 61 defects again, with three times the random moves, found a lower state at 7 of their 183 stable charges (4%).", "definitions": "Q is the mass-weighted distance along the straight line from the higher charge's minimum (x = 0) to the lower's (x = 1). A charge's relaxation energy is its energy at the other's structure above its own minimum. Its phonon energy is from the cell's curvature along Q about that minimum, and its Huang–Rhys factor counts the phonons in its relaxation. A barrier on the curves is the least classical energy at which the two states meet, with the carrier at its band's edge. Tunnelling or a crossing off the line can make a real activation energy far lower, and a repulsive centre's field adds to it. Marcus's is (released − λ)²/4λ, for the mean relaxation energy λ, where the two are within twofold. A capture is inverted if it releases more than the final charge's relaxation energy. Light's energies are vertical ones, between the level and that band's edge. They're given where they lie in the gap and both charges keep the carrier on the defect, and don't show that it glows. A width is at half height, for a Gaussian. It takes one vibration along the line for all those in the cell, and so is narrower than they would give wherever soft and stiff ones both take part. A cross-section is for direct capture by many phonons alone, into one final structure, and is the coefficient over √(3kT/m), with the density-of-states mass. It leaves out capture through excited or hydrogen-like states, other vibrations, Auger capture and light, so a real one can be far larger. The carrier is taken to be in its band, though many oxides trap holes by themselves. A host's atom between the sites, with an empty site beside it, has sometimes just swung aside by about 1 Å, with its bonds whole. A small v is a vacancy.", "notes_with_values_in_HSE06_unless_they_name_another_method": ["Some of these results are doubtful; see the notes after them."], "band_gap_eV": {"HSE06": 1.35, "DD-r²SCAN": 1.35, "HISS": 1.72, "r²SCAN": 0.96}, "level_above_valence_band_eV": {"HSE06": 0.5, "DD-r²SCAN": 0.53, "HISS": 0.68, "r²SCAN": 0.38}, "distance_between_the_minima_u½Å": {"HSE06": 2.83, "DD-r²SCAN": 2.75, "HISS": 3.77, "r²SCAN": 2.29}, "longest_move_of_an_atom_Å": {"HSE06": 0.11, "DD-r²SCAN": 0.12, "HISS": 0.3, "r²SCAN": 0.1}, "part_of_each_relaxation_energy_from_ions_beyond_the_cell_eV": 0.01, "states": [{"charge": -1, "net_spin_μB": 2, "structure_in_HSE06": "One B lies on a 4-fold site of Ga, with 4 As at 2.12 to 2.16 Å. A 4-fold site of Ga is empty, 4.05 Å from the B.", "relaxation_energy_eV": {"HSE06": 0.13, "DD-r²SCAN": 0.12, "HISS": 0.2, "r²SCAN": 0.09}, "phonon_energy_meV": {"HSE06": 11, "DD-r²SCAN": 11, "HISS": 12, "r²SCAN": 11}, "Huang_Rhys_factor": {"HSE06": 11.0, "DD-r²SCAN": 10.0, "HISS": 16.0, "r²SCAN": 7.0}}, {"charge": -2, "net_spin_μB": 1, "structure_in_HSE06": "One B lies on a 4-fold site of Ga, with 4 As at 2.12 to 2.16 Å. A 4-fold site of Ga is empty, 4.05 Å from the B.", "relaxation_energy_eV": {"HSE06": 0.17, "DD-r²SCAN": 0.16, "HISS": 0.32, "r²SCAN": 0.11}, "phonon_energy_meV": {"HSE06": 13, "DD-r²SCAN": 13, "HISS": 14, "r²SCAN": 13}, "Huang_Rhys_factor": {"HSE06": 13.0, "DD-r²SCAN": 12.0, "HISS": 23.0, "r²SCAN": 8.2}}], "electron_capture": {"reaction": "B_Ga–v_Ga(-1) + e⁻ → B_Ga–v_Ga(-2)", "centre": "repulsive", "energy_released_eV": {"HSE06": 0.85, "DD-r²SCAN": 0.82, "HISS": 1.04, "r²SCAN": 0.58}, "barrier_rests_on_an_extended_curve_in": "HSE06, DD-r²SCAN, HISS and r²SCAN", "barrier_on_the_curves_eV": {"HSE06": 0.53, "DD-r²SCAN": 0.51, "HISS": 0.4, "r²SCAN": 0.38}, "Marcus's_barrier_eV": {"HSE06": 0.8, "DD-r²SCAN": 0.81, "HISS": 0.58, "r²SCAN": 0.56}, "emitted_light_eV": {"HSE06": 0.67, "DD-r²SCAN": 0.66, "HISS": 0.72, "r²SCAN": 0.46}, "its_width_at_0_K_eV": {"HSE06": 0.12, "DD-r²SCAN": 0.12, "HISS": 0.16, "r²SCAN": 0.1}, "absorbed_light_that_frees_the_carrier_eV": {"HSE06": 0.97, "DD-r²SCAN": 0.94, "HISS": 1.24, "r²SCAN": 0.66}, "doubts_on_the_cross_section": "In HSE06 the capture releases over three times its relaxation energy, where one vibration gives far too little, and other routes usually take over. The coupling along the line is very weak, as it is where symmetry forbids it, so other vibrations, or a band just past the edge, may carry the capture. The coupling is that of one of several orbitals of nearly the same energy, so the carrier's own may differ.", "direct_multiphonon_cross_section_at_300_K_cm²": {"HSE06": "under 1e-24", "DD-r²SCAN": "under 1e-24", "r²SCAN": "under 1e-24"}, "in_HSE06": {"coupling_eV_per_u½Å": 0.0, "coupling_taken_at": "B_Ga–v_Ga(-2)", "Sommerfeld_factor_at_300_K": 0.24}}, "hole_capture": {"reaction": "B_Ga–v_Ga(-2) + h⁺ → B_Ga–v_Ga(-1)", "centre": "attractive", "energy_released_eV": {"HSE06": 0.5, "DD-r²SCAN": 0.53, "HISS": 0.68, "r²SCAN": 0.38}, "barrier_rests_on_an_extended_curve_in": "HSE06, DD-r²SCAN, HISS and r²SCAN", "barrier_on_the_curves_eV": {"HSE06": 0.38, "DD-r²SCAN": 0.52, "HISS": "0.3 to 0.7, by where the extension begins", "r²SCAN": 0.35}, "Marcus's_barrier_eV": {"HSE06": 0.21, "DD-r²SCAN": 0.26, "HISS": 0.17, "r²SCAN": 0.2}, "emitted_light_eV": {"HSE06": 0.37, "DD-r²SCAN": 0.41, "HISS": 0.48, "r²SCAN": 0.29}, "its_width_at_0_K_eV": {"HSE06": 0.09, "DD-r²SCAN": 0.09, "HISS": 0.09, "r²SCAN": 0.08}, "absorbed_light_that_frees_the_carrier_eV": {"HSE06": 0.68, "DD-r²SCAN": 0.69, "HISS": 1.0, "r²SCAN": 0.5}, "doubts_on_the_cross_section": "In HSE06 the capture releases over three times its relaxation energy, where one vibration gives far too little, and other routes usually take over. An attractive centre often captures much faster through its hydrogen-like states.", "direct_multiphonon_cross_section_at_300_K_cm²": {"HSE06": 2.6e-17, "DD-r²SCAN": 1.4e-18, "r²SCAN": 1.1e-16}, "its_range_among_the_hybrids_in_decades": 1.3, "in_HSE06": {"coupling_eV_per_u½Å": 0.023, "coupling_taken_at": "B_Ga–v_Ga(-1)", "Sommerfeld_factor_at_300_K": 8.7, "coefficient_at_300_K_cm³_per_s": 4e-10, "cross_section_cm²": {"150 K": 4.7e-19, "450 K": 3e-16}, "its_activation_energy_near_300_K_eV": 0.16}}, "agreement_between_methods": {"the_level_lies": {"in the gap's lower half": "HSE06, DD-r²SCAN, HISS and r²SCAN"}, "the_lower_barrier_on_the_curves_is": {"the hole's": "HSE06", "neither, within 0.05 eV or both too high": "DD-r²SCAN and r²SCAN"}, "the_electron's_capture_is": {"inverted": "HSE06, DD-r²SCAN, HISS and r²SCAN"}, "the_hole's_capture_is": {"inverted": "HSE06, DD-r²SCAN, HISS and r²SCAN"}, "range_of_λ_among_the_hybrids_as_percent_of_its_mean": 65}, "atoms_in_HSE06": {"orbital_that_takes_the_carrier": "By Löwdin's projections at x = 0.5 and one k-point, which can make like atoms differ, it has 22% on As7 (mostly p) and 22% on As6 (mostly p), and 18% on the half of the atoms that is furthest from the defect.", "bonds_and_near_distances_that_change_most_Å_from_-1_to_-2": ["As7–As2 3.579 → 3.493", "As6–As2 3.579 → 3.492", "As7–As6 3.621 → 3.537", "As7–Ga4 2.463 → 2.420", "Ga3–As6 2.463 → 2.420", "As4–Ga2 2.504 → 2.528", "Ga1–As5 2.505 → 2.528", "As8–Ga4 2.459 → 2.483", "Ga3–As9 2.459 → 2.483"], "shortest_distances_between_a_vacancy's_neighbours_Å": ["As–As 3.58 → 3.49 (4.01 in the perfect crystal)", "As–As 3.58 → 3.49 (4.01 in the perfect crystal)", "As–As 3.62 → 3.54 (4.01 in the perfect crystal)", "As–As 3.79 → 3.80 (4.01 in the perfect crystal)", "As–As 3.79 → 3.80 (4.01 in the perfect crystal)", "As–As 4.03 → 4.09 (4.01 in the perfect crystal)"], "columns": "atom | place at x = 0, in Å from the defect's middle | move to x = 1, in Å | moments at x = 0 and 1, in μB | Bader charges likewise", "nearest_atoms": ["B1 | 1.43 0.00 1.43 | 0.00 -0.01 0.00 | 0.02 0.02 | 0.22 0.22", "As1 | 0.17 1.16 0.17 | 0.04 0.07 0.04 | 0.42 0.52 | -0.43 -0.41", "As2 | -2.67 1.22 -2.67 | 0.00 0.01 0.00 | 0.03 0.01 | -0.66 -0.64", "As3 | 2.67 1.25 2.67 | 0.00 0.00 0.00 | 0.03 0.04 | -0.64 -0.64", "As4 | 2.66 -1.26 0.17 | -0.01 -0.01 -0.02 | 0.00 0.00 | -0.65 -0.65", "As5 | 0.17 -1.26 2.66 | -0.02 -0.01 -0.01 | 0.00 0.00 | -0.65 -0.65", "As6 | -2.69 -1.30 -0.14 | 0.03 0.10 -0.03 | 0.33 0.04 | -0.60 -0.64", "As7 | -0.14 -1.30 -2.69 | -0.03 0.10 0.03 | 0.33 0.04 | -0.60 -0.64", "Ga1 | -1.38 -2.72 1.34 | -0.07 0.03 -0.04 | 0.01 0.00 | 0.78 0.77", "Ga2 | 1.34 -2.72 -1.38 | -0.04 0.03 -0.07 | 0.01 0.00 | 0.78 0.77", "Ga3 | -4.20 -0.01 1.32 | -0.01 -0.08 0.01 | 0.03 0.00 | 0.79 0.77", "Ga4 | 1.32 -0.01 -4.20 | 0.01 -0.08 -0.01 | 0.03 0.00 | 0.79 0.77", "As8 | 2.81 1.41 -2.85 | 0.00 -0.02 -0.03 | 0.00 0.00 | -0.82 -0.82", "As9 | -2.85 1.41 2.81 | -0.03 -0.02 0.00 | 0.00 0.00 | -0.82 -0.82"]}, "curves_in_HSE06": {"columns": "x | Q in u½Å | the cell's energy in eV above its own minimum, of B_Ga–v_Ga(-1) | of B_Ga–v_Ga(-2). Brackets mark a point that the curve leaves out, as one charge's electrons are changing their state there or before it, and a dash one that wasn't obtained.", "points": ["-4.44 | -12.58 | 2.600 | –", "-3.35 | -9.50 | 1.423 | –", "-2.28 | -6.45 | 0.621 | –", "-1.10 | -3.11 | 0.139 | (0.427)", "0.00 | 0.00 | 0.000 | 0.157", "0.25 | 0.71 | 0.007 | 0.089", "0.50 | 1.42 | 0.029 | 0.040", "0.75 | 2.13 | 0.065 | 0.010", "1.00 | 2.83 | 0.114 | 0.000", "1.94 | 5.49 | (0.406) | 0.143", "2.91 | 8.26 | (0.911) | 0.601", "3.92 | 11.12 | – | 1.398", "4.99 | 14.14 | – | 2.596"]}, "host_crystal": {"primitive_cell_Å": ["2.8340 -2.8341 0.0000", "-2.8340 0.0000 -2.8340", "2.8340 2.8341 0.0000"], "supercell_matrix": [[3, 6, 3], [3, 0, 3], [3, 0, -3]], "nearest_image_Å": 17, "means_over_directions_in_r²SCAN": {"optical_permittivity": 11.67, "static_permittivity": 13.6, "mean_longitudinal_optical_phonon_meV": 36}, "masses_of_one_band_and_valley_in_HSE06": {"electron": {"density_of_states": 0.061, "harmonic_mean": 0.061}, "hole": {"density_of_states": 0.58, "harmonic_mean": 0.13}}}, "notes_on_the_results": {"notes_with_values_in_HSE06_unless_they_name_another_method": ["In HISS an atom ended over 0.25 Å from its start, so the values are for another structure than HSE06's.", "In this host bonds that should be equal can come out slightly unequal. "]}, "run_times": ["HSE06 relaxation and search for lower electronic states in our DFT code, 3 runs (215 atoms): 30 to 44 s each on one H100.", "HSE06 in our DFT code: both charges' relaxations, the points of both curves, and the searches for lower electronic states (215 atoms): 354 s on one H100.", "HSE06 relaxation of the perfect supercell, and band edges in the primitive cell, in our DFT code (216 atoms): 13 s on one H200.", "HSE06 electron–phonon couplings with the band edges in our DFT code (215 atoms): 239 s on one H100.", "DD-r²SCAN in our DFT code: both charges' relaxations, the points of both curves, and the searches for lower electronic states (215 atoms): 361 s on one H100.", "DD-r²SCAN relaxation of the perfect supercell, and band edges in the primitive cell, in our DFT code (216 atoms): 17 s on one H100.", "HISS in our DFT code: both charges' relaxations, the points of both curves, and the searches for lower electronic states (215 atoms): 452 s on one H100.", "HISS relaxation of the perfect supercell, and band edges in the primitive cell, in our DFT code (216 atoms): 24 s on one H100.", "r²SCAN in our DFT code: both charges' relaxations, the points of both curves, and the searches for lower electronic states (215 atoms): 2,674 s on 32 vCPUs (Intel Xeon 6975P-C).", "r²SCAN relaxation of the perfect supercell, and band edges in the primitive cell, in our DFT code (216 atoms): 34 s on 32 vCPUs (AMD EPYC)."]}